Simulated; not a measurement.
{"material": "AlN with Sc on 25% of the cation sites, with the dopants in quasi-random arrangement 2, stress-free", "series": ["AlN with 12 Sc on cation sites, in a cell of 48 formula units, stress-free: the dopants' arrangement changes", "AlN with n Sc on cation sites, in a cell of 48 formula units, with the dopants in quasi-random arrangement 2, stress-free: the number n changes", "AlN with 12 X on cation sites, in a cell of 48 formula units, with the dopants in quasi-random arrangement 2, stress-free: the element X changes"], "method": "Plane-wave PAW DFT in our DFT code, with static nuclei, in a neutral periodic cell of 48 formula units, Al36Sc12N48. Structures were searched with the learned potential PET-MAD, which also proposed the steps, and relaxed on r²SCAN+rVV10's forces at the k-point (¼, ¼, ¼). Values in r²SCAN, PBEsol and LDA are each relaxed again in that functional, on its own lattice, and HSE06's are single points on the r²SCAN+rVV10 structures. Energies, gaps and charges are taken on four k-points that include Γ, after a search for lower electronic states, which also tries spin in the main method, and in the others if the gap is narrow. A gap is between the last filled and the first empty level there, a defect's included. The smooth cutoff is centred at 570 eV, or 510 eV in HSE06. The cell's size and c/a are free, and it keeps its hexagonal shape. The cations are in one fixed quasi-random arrangement. Coordinations are Hoppe's effective ones, with their weighted bond lengths. The dopants' and vacancies' sites aren't searched again in the reversed state, so it can differ in energy. Uniform reversal is a climbing elastic band on which the columns of atoms along c are held in step. The atoms are otherwise free. A barrier is its top over the starting state. That top wasn't tested for a second unstable direction, so a lower way may lie beside it. The polarisation is half the charge that a reversal moves along c, by Berry phases. Those phases, and the images' and the reversed state's energies, are at (¼, ¼, ¼). The steepest slope is the field along c at which the band's own path would run downhill throughout. Nothing is relaxed in a field, so it only estimates the intrinsic coercive field. Real films switch by nuclei and moving walls, at lower fields. The free path holds no atoms, and its barrier depends on the cell's size. It was searched with PET-MAD, on which its way between the saddles rests. The other methods have only the saddle that is highest in the main one.", "known_errors": ["The checks against measurements give mean differences, for r²SCAN+rVV10 unless another method is named. Our marks were set beforehand. A value's is in brackets, and changes between compositions or stresses have to be within 50% of their size, with 80% going the right way.", "The polarisation, against the remanent one of AlScN, AlBN, AlYN, AlGdN, GaScN and ZnMgO films: 7% off on 15 values (mark 10%); the changes are 37% off; 6 of 6 go the right way. This met our marks.", "The steepest slope of a uniform reversal's energy against its polarisation, in stress-free cells, against alloy films' coercive fields: 4.0 times as large on 9 values (mark 50%). This missed our marks. In clamped AlScN it's 6 times. Films switch by nuclei and moving walls.", "That slope's relative changes, against those of coercive fields: the changes are 39% off; 12 of 14 go the right way. This met our marks.", "Barriers have no measured values. Other dopants weren't checked, nor the effects of vacancies.", "VASP's r²SCAN+rVV10 differs by 1% on 6 barriers (of 228 meV per formula unit on average).", "In undoped crystals, on 24 barriers (of 409 meV per formula unit on average), the differences from the RPA are 3% for r²SCAN+rVV10, 4% for r²SCAN, 8% for PBEsol, 4% for LDA and 2% for HSE06.", "The free path is searched twice, the second time harder, and the lower sound one is kept. ", "Our DFT code warns that the Berry phases' mesh is coarse, but 2×2×4 k-points changed 7 polarisations by 0.2% at most.", "Another quasi-random arrangement of the dopants changed 12 uniform barriers by 4% on average, and 19 meV per formula unit at most."], "starting_state": {"r²SCAN+rVV10": {"a_A": 3.222, "c_A": 4.996, "c_over_a": 1.551, "mean_u": 0.391, "least_and_most_buckling_of_a_column_A": [0.35, 0.62], "volume_per_cation_site_A3": 22.45, "by_element": {"Al": {"coordination": 4.0, "bond_A": 1.902, "bader_charge_e": 2.5}, "Sc": {"coordination": 4.0, "bond_A": 2.071, "bader_charge_e": 1.89}, "N": {"coordination": 3.8, "bond_A": 1.93, "bader_charge_e": -2.34}}}, "gap_eV": {"r²SCAN+rVV10": 4.09, "HSE06": 4.95}}, "uniform_reversal": {"by the layered hexagonal structure": {"motion": "Each buckled layer flattens, and buckles the other way.", "barrier_meV_per_formula_unit": {"r²SCAN+rVV10": 111.7, "r²SCAN": 121.0, "PBEsol": 80.5, "LDA": 75.0, "HSE06": 109.8}, "polarisation_uC_per_cm2": {"r²SCAN+rVV10": 116.7, "r²SCAN": 117.1, "PBEsol": 115.5, "LDA": 116.5}, "steepest_slope_as_a_field_there_and_back_MV_per_cm": {"r²SCAN+rVV10": [16.7, 16.9], "r²SCAN": [17.8, 18.0], "PBEsol": [13.0, 13.1], "LDA": [12.6, 12.7]}, "reversed_state's_energy_meV_per_formula_unit": {"r²SCAN+rVV10": -1.1, "r²SCAN": -1.1, "PBEsol": -0.9, "LDA": -0.9}, "r²SCAN+rVV10": {"anions'_mean_travel_against_the_cations_A": 1.089, "effective_charge_of_an_anion_over_that_travel_e": -3.0, "images": {"charge_switched_uC_per_cm2": [0.0, 7.5, 17.5, 32.0, 52.5, 80.6, 117.0, 152.9, 181.0, 201.4, 215.8, 225.9, 233.5], "energy_meV_per_formula_unit": [0.0, 8.0, 29.7, 62.8, 96.4, 111.3, 104.6, 111.1, 96.0, 62.3, 29.1, 7.0, -1.1], "largest_force_left_eV_per_A": 0.06}}, "top": {"r²SCAN+rVV10": {"a_A": 3.367, "c_A": 4.358, "c_over_a": 1.294, "mean_u": 0.4689, "least_and_most_buckling_of_a_column_A": [0.09, 0.15], "volume_per_cation_site_A3": 21.39, "by_element": {"Al": {"coordination": 4.2, "bond_A": 1.941, "bader_charge_e": 2.51}, "Sc": {"coordination": 4.7, "bond_A": 2.102, "bader_charge_e": 1.89}, "N": {"coordination": 4.2, "bond_A": 1.972, "bader_charge_e": -2.35}}}, "gap_eV": {"r²SCAN+rVV10": 2.33, "HSE06": 3.18}}}}, "lowest_free_path_found": {"search": "PET-MAD relaxed 10 paths, towards 1 reversed state. The one that was kept, by its r²SCAN+rVV10 top, began as the route by the layered hexagonal structure, taken by single columns. It has 18 high summits in PET-MAD, of which r²SCAN+rVV10 refined 1.", "barrier_meV_per_formula_unit": {"r²SCAN+rVV10": 71.1, "r²SCAN": 68.8, "PBEsol": 68.0, "LDA": 70.1, "HSE06": 68.1}, "r²SCAN+rVV10": {"barrier_eV_per_cell": 3.41, "barrier_over_the_lowest_uniform_one": 0.64, "columns_at_the_top": {"under a fifth of the way": 9, "on their way": 1, "over four fifths of the way": 14}}, "top": {"r²SCAN+rVV10": {"a_A": 3.242, "c_A": 4.988, "c_over_a": 1.538, "mean_u": 0.5189, "least_and_most_buckling_of_a_column_A": [-0.61, 0.61], "volume_per_cation_site_A3": 22.7, "by_element": {"Al": {"coordination": 3.9, "bond_A": 1.896, "bader_charge_e": 2.5}, "Sc": {"coordination": 4.0, "bond_A": 2.075, "bader_charge_e": 1.89}, "N": {"coordination": 3.8, "bond_A": 1.925, "bader_charge_e": -2.35}}}, "gap_eV": {"r²SCAN+rVV10": 3.42, "HSE06": 4.28}}}, "changes": {"from": "AlN with Sc on 25% of the cation sites, stress-free", "the barrier to uniform reversal by the layered hexagonal structure, in meV per formula unit": {"r²SCAN+rVV10": -5.7, "r²SCAN": -5.8, "PBEsol": -4.9, "LDA": -4.8, "HSE06": -5.5, "methods_agree_on_the_sign": "yes"}, "the barrier on the lowest free path found, in meV per formula unit": {"r²SCAN+rVV10": -4.1, "r²SCAN": -4.4, "PBEsol": -3.4, "LDA": -3.3, "HSE06": -4.2, "methods_agree_on_the_sign": "yes"}, "the polarisation that reverses by the layered hexagonal structure, in μC/cm²": {"r²SCAN+rVV10": -0.2, "r²SCAN": -0.2, "PBEsol": -0.1, "LDA": -0.1, "methods_agree_on_the_sign": "too close to tell"}}, "r²SCAN+rVV10_structure_at_the_top_by_the_layered_hexagonal_structure": {"cell_A": [[10.101, 0.0, 0.0], [0.0, 11.663, 0.0], [0.0, 0.0, 8.716]], "fractional_positions": {"Al": "0.9994 0.0027 0.9772; 0.1574 0.2500 0.9850; 0.0037 0.1669 0.2326; 0.1603 0.4175 0.2401; 0.9985 0.0015 0.4848; 0.1629 0.2524 0.4776; 0.0045 0.1672 0.7294; 0.1607 0.4135 0.7215; 0.1581 0.7558 0.9837; 0.0017 0.6634 0.2342; 0.1626 0.9165 0.2352; 0.9971 0.5014 0.4846; 0.1594 0.7489 0.4784; 0.0052 0.6699 0.7285; 0.1599 0.9159 0.7275; 0.3291 0.1709 0.2296; 0.4954 0.2538 0.4844; 0.3226 0.1730 0.7334; 0.4982 0.4192 0.7285; 0.3222 0.6679 0.2325; 0.5018 0.9199 0.2349; 0.3250 0.5006 0.4860; 0.3241 0.6686 0.7292; 0.6744 0.0013 0.9855; 0.8373 0.2453 0.9888; 0.6664 0.1675 0.2377; 0.8384 0.4135 0.2367; 0.6743 0.0010 0.4763; 0.8406 0.2492 0.4732; 0.8363 0.4101 0.7259; 0.6747 0.4948 0.9848; 0.8402 0.7506 0.9815; 0.6792 0.6605 0.2358; 0.6738 0.4930 0.4786; 0.8420 0.7505 0.4807; 0.8422 0.9167 0.7322", "Sc": "0.9934 0.5001 0.9747; 0.3269 0.9996 0.9803; 0.5018 0.2495 0.9757; 0.4975 0.4208 0.2333; 0.3273 0.0059 0.4772; 0.3235 0.5016 0.9723; 0.5043 0.7449 0.9832; 0.5000 0.7426 0.4738; 0.5048 0.9183 0.7257; 0.6750 0.1694 0.7205; 0.8385 0.9167 0.2264; 0.6789 0.6583 0.7250", "N": "0.0121 0.0076 0.2111; 0.1632 0.2548 0.2194; 0.0030 0.1641 0.4619; 0.1608 0.4169 0.4724; 0.0010 0.0038 0.7166; 0.1626 0.2505 0.7091; 0.9990 0.1659 0.9666; 0.1582 0.4050 0.9551; 0.9994 0.4988 0.2213; 0.1614 0.7533 0.2187; 0.0005 0.6641 0.4647; 0.1522 0.9113 0.4665; 0.9959 0.5032 0.7105; 0.1653 0.7522 0.7096; 0.0016 0.6766 0.9633; 0.1515 0.9131 0.9609; 0.3301 0.9990 0.2200; 0.4997 0.2430 0.2197; 0.3297 0.1819 0.4588; 0.4974 0.4212 0.4729; 0.3205 0.0081 0.7169; 0.4857 0.2543 0.7120; 0.3176 0.1743 0.9690; 0.5088 0.4270 0.9596; 0.3158 0.5052 0.2196; 0.5020 0.7453 0.2211; 0.3169 0.6619 0.4622; 0.5103 0.9216 0.4620; 0.3271 0.5016 0.7113; 0.4932 0.7391 0.7155; 0.3166 0.6773 0.9650; 0.5138 0.9220 0.9699; 0.6607 0.0059 0.2200; 0.8361 0.2479 0.2227; 0.6674 0.1706 0.4632; 0.8381 0.4129 0.4640; 0.6840 0.9956 0.7075; 0.8515 0.2526 0.7058; 0.6812 0.1608 0.9683; 0.8242 0.4033 0.9640; 0.6807 0.4991 0.2201; 0.8390 0.7404 0.2159; 0.6846 0.6577 0.4629; 0.8381 0.9167 0.4681; 0.6708 0.4819 0.7081; 0.8500 0.7566 0.7117; 0.6868 0.6567 0.9693; 0.8354 0.9164 0.9635"}}, "run_times": ["one route's r²SCAN+rVV10 relaxations and elastic bands in our DFT code, with starts and steps from PET-MAD (96 atoms): 279 s on 16 vCPUs (AMD EPYC).", "a search for paths with PET-MAD, and its r²SCAN+rVV10 saddles in our DFT code, 2 runs (96 atoms): 3,276 to 8,791 s each on 8 vCPUs (AMD EPYC, Intel Xeon).", "r²SCAN+rVV10 single points in our DFT code, with a search for lower electronic states and Bader charges (96 atoms): 576 s on 8 vCPUs (AMD EPYC).", "the phases, bands and saddle relaxed again in r²SCAN, in our DFT code, with steps from PET-MAD (96 atoms): 350 s on 8 vCPUs (AMD EPYC).", "r²SCAN single points in our DFT code, with a search for lower electronic states (96 atoms): 243 s on 8 vCPUs (AMD EPYC).", "the phases, bands and saddle relaxed again in PBEsol, in our DFT code, with steps from PET-MAD (96 atoms): 324 s on 8 vCPUs (AMD EPYC).", "PBEsol single points in our DFT code, with a search for lower electronic states (96 atoms): 66 s on 8 vCPUs (AMD EPYC).", "the phases, bands and saddle relaxed again in LDA, in our DFT code, with steps from PET-MAD (96 atoms): 382 s on 8 vCPUs (Intel Xeon).", "LDA single points in our DFT code, with a search for lower electronic states (96 atoms): 55 s on 8 vCPUs (AMD EPYC).", "HSE06 single points in our DFT code, with a search for lower electronic states (96 atoms): 2,062 s on 16 vCPUs (Intel Xeon).", "r²SCAN+rVV10 single points in our DFT code, with a search for lower electronic states and Berry phases (96 atoms): 211 s on 16 vCPUs (AMD EPYC).", "r²SCAN single points in our DFT code, with a search for lower electronic states and Berry phases (96 atoms): 946 s on 8 vCPUs (Intel Xeon).", "PBEsol single points in our DFT code, with a search for lower electronic states and Berry phases (96 atoms): 84 s on 8 vCPUs (AMD EPYC).", "LDA single points in our DFT code, with a search for lower electronic states and Berry phases (96 atoms): 73 s on 8 vCPUs (AMD EPYC)."]}